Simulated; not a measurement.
{"formula": "Ba2CaBiO6", "space_group": "Fm-3m", "property": "electric field gradients and quadrupole couplings", "method": {"name": "r²SCAN", "program": "dft", "known_error": "In our tests on 74 crystals, none a known magnet or with a U, 83 quadrupole couplings lay typically 10% from the measured ones, but small ones can be far off, and in four salts with nearly degenerate d orbitals Fe's Mössbauer splittings were mostly 1.6 to 3 times too large."}, "notes": ["The gradients are for atoms at rest. Vzz is the tensor's principal value of largest size. A coupling is the size of eQVzz/h, for the isotope's tabulated quadrupole moment Q (Stone, IAEA, INDC(NDS)-0833, 2021).", "Spin–orbit coupling is left out, which can move the gradients at and beside Bi. In our tests it moved some heavy elements' by next to nothing, and Bi's in Bi₂Se₃ by over half.", "The gradients are those of the magnetic state, whose order, uneven filling of the orbitals or slight distortion can give a site a gradient or an asymmetry that the structure's symmetry forbids. Where it makes a site's atoms differ, the largest is given. An NQR line leaves out the hyperfine field of that order, which would split it.", "The remaining notes are on the crystal's structure and ground state.", "r²SCAN can give a metal moments that are too large, or that the real one lacks, and can choose the wrong order."], "caution": "The crystal's structure or ground state is in some doubt; see the notes after the results.", "structure": {"cell": {"a": 8.654}, "sites": [["Ba", "8c", 0.25, 0.25, 0.25], ["Ca", "4a", 0, 0, 0], ["Bi", "4b", 0.5, 0.5, 0.5], ["O", "24e", 0.26, 0, 0]], "relaxed_in": "r²SCAN", "starting_structure": "a calculated one from the Open Quantum Materials Database"}, "values": {"sites": {"Ba": {"Vzz_1e21_V_per_m2": 0.0}, "Ca": {"Vzz_1e21_V_per_m2": 0.0}, "Bi": {"Vzz_1e21_V_per_m2": 0.0}, "O": {"Vzz_1e21_V_per_m2": 5.23, "asymmetry": 0.0, "Vzz_axis": "along ⟨100⟩ (along its bonds to Bi and Ca)", "isotope": "17O", "quadrupole_coupling_size_MHz": 3.24, "highest_NQR_line_MHz": 0.972}}}, "ground_state": {"method": "r²SCAN", "program": "dft", "energy_above_hull_meV_per_atom": 78, "magnetic_order": "ferromagnetic"}, "notes_on_the_results": {"notes": ["Among the atoms of O, Vzz lies along 3 different directions.", "By Löwdin's projections, O's p orbital along the axis of Vzz holds 1.55 electrons, and the two across it 1.70 each on average. These counts move charge from anions to cations, so they compare only between sites with like neighbours, and to about 0.03 electron. In our tests an imbalance of under 0.2 electron followed the gradient poorly.", "The remaining notes are on the crystal's structure and ground state.", "The crystal's carriers and moments are those of holes in its anions' p bands. A functional without exact exchange spreads such holes too far, and so can a hybrid on the same symmetric structure. A real crystal would probably trap them, on single anions or in bonds between two, and not be a magnetic metal."]}, "run_times": {"this_property": ["r²SCAN single point with electric field gradients, 2 runs (10 atoms, spin-polarised): 18 s (14×14×14 k-mesh) and 24 s (11×11×11 k-mesh) on 16 vCPUs (Intel Xeon).", "r²SCAN single point (10 atoms, 8×8×8 k-mesh, spin-polarised): 32 s on 4 vCPUs (Intel Xeon).", "Together these used 13 vCPU-minutes."]}}